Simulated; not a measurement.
{"formula": "Tl3PS4", "space_group": "Pnma", "property": "the band gap in the modified Becke–Johnson potential, a semilocal stand-in for a hybrid", "method": {"name": "the mBJ potential, starting from the crystal as relaxed in r²SCAN+rVV10", "program": "VASP 6.6.1", "run_in": "mBJ", "in_general": "Tran and Blaha's potential (2009) is made for gaps. It is self-consistent on the ground state's structure and magnetic order, without spin–orbit coupling. In our tests against measured gaps, it erred by 0.2 eV without bias for 29 common s–p semiconductors, where r²SCAN was 0.55 too low. mBJ averaged 0.7 too low for wide-gap insulators, 0.4 for empty d shells and 1.3 for copper(I). Open d shells can be far off. VASP gives the potential and its levels, and our own scripts find the band edges.", "caveats": ["The authors of mBJ fitted its two parameters to the measured band gaps of 23 solids, and this crystal may have been among them."]}, "structure": {"cell": {"a": 8.758, "b": 10.754, "c": 8.992}, "sites": [["Tl", "4c", 0.1172, 0.25, 0.1114], ["Tl", "8d", 0.0571, 0.5474, 0.3029], ["P", "4c", 0.2222, 0.25, 0.5284], ["S", "4c", 0.0068, 0.25, 0.4396], ["S", "4c", 0.2003, 0.25, 0.7576], ["S", "8d", 0.161, 0.5939, 0.9659]], "relaxed_in": "r²SCAN+rVV10", "starting_structure": "a measured one from the Crystallography Open Database"}, "values": {"band_gap_in_mBJ_in_eV": 2.5, "excess_of_the_least_direct_gap_over_the_band_gap_in_mBJ_in_eV": 0.02}, "notes_on_the_results": {"notes": ["Band gap in mBJ, by VASP, on the structure that r²SCAN+rVV10 gave: 2.50 eV, indirect, from Γ to a point near k = (0, 0.22, 0). At their nearest, the two edges' k-points lie 0.13 Å⁻¹ apart. The least direct gap is 2.52 eV, at Γ. Here k is in the reciprocal axes of the conventional cell.", "The potential's strength c, which follows from the cell's mean of |∇ρ|/ρ, is 1.26. Becke and Johnson's own potential has c = 1.", "Band gap in r²SCAN+rVV10 itself, by our DFT code in the ground state: 2.20 eV, direct, at a point near k = (0, 0, 0.17)."]}, "run_times": {"this_calculation": ["VASP, mBJ ground state and band-edge search (32 atoms, 3×3×3 k-mesh): 27 min on 16 vCPUs (Intel Xeon)."]}}